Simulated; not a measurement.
{"formula": "RbBiS2", "space_group": "R-3m", "property": "electric field gradients and quadrupole couplings", "method": {"name": "r²SCAN+rVV10", "program": "dft", "known_error": "In our tests on 74 crystals, 83 quadrupole couplings of various elements lay typically 10% from the measured ones, and within 25% four times in five, though small ones can be far off."}, "notes": ["The gradients are for atoms at rest. Vzz is the tensor's principal value of largest size. A coupling is the size of eQVzz/h, for the isotope's tabulated quadrupole moment Q (Stone, IAEA, INDC(NDS)-0833, 2021, and for Bi arXiv:2503.19488). The gradients are calculated with harder PAW data than usual, which can change the gradients at elements other than Bi by about a tenth.", "Spin–orbit coupling is left out, which can move the gradients at and beside Bi. In our tests it moved some heavy elements' by next to nothing, and Bi's in Bi₂Se₃ by over half.", "The remaining notes are on the crystal's structure and ground state.", "Without spin–orbit coupling, the gap in r²SCAN+rVV10 of a compound of Pb, Bi or Po can be far wider than the real one, as it is in PbTe and Bi₂Te₃.", "With spin–orbit coupling a gap in r²SCAN+rVV10 is usually too narrow, so it needn't be nearer the real one than the gap without."], "caution": "The crystal's structure or ground state is in some doubt; see the notes after the results.", "structure": {"cell": {"a": 4.131, "c": 23.009}, "sites": [["Rb", "3a", 0, 0, 0], ["Bi", "3b", 0, 0, 0.5], ["S", "6c", 0, 0, 0.2345]], "relaxed_in": "r²SCAN+rVV10", "starting_structure": "a calculated one from the Materials Project"}, "values": {"sites": {"Rb": {"Vzz_1e21_V_per_m2": -5.81, "asymmetry": 0.0, "isotope": "87Rb", "quadrupole_coupling_size_MHz": 18.8, "highest_NQR_line_MHz": 9.38}, "Bi": {"Vzz_1e21_V_per_m2": 2.83, "asymmetry": 0.0, "Vzz_axis": "along c", "isotope": "209Bi", "quadrupole_coupling_size_MHz": 28.9, "highest_NQR_line_MHz": 4.81}, "S": {"Vzz_1e21_V_per_m2": -1.28, "asymmetry": 0.0, "isotope": "33S", "quadrupole_coupling_size_MHz": 2.15, "highest_NQR_line_MHz": 1.07}}}, "ground_state": {"method": "r²SCAN+rVV10", "program": "dft", "energy_above_hull_meV_per_atom": 0, "magnetic_order": "none"}, "notes_on_the_results": {"notes": ["By Löwdin's projections, Bi's p orbital along the axis of Vzz holds 0.71 electrons, and the two across it 0.71 each on average. These counts move charge from anions to cations, so they compare only between sites with like neighbours, and to about 0.03 electron. In our tests an imbalance of under 0.2 electron followed the gradient poorly.", "The remaining notes are on the crystal's structure and ground state.", "Learned potentials relaxed some other structures of this formula and put them higher, and DFT didn't calculate them, so one may still be lower."]}, "run_times": {"this_property": ["r²SCAN+rVV10 single point with electric field gradients (4 atoms, 392 k-points, 800 eV cutoff): 17 s on 4 vCPUs (AMD EPYC).", "r²SCAN+rVV10 single point (4 atoms, 392 k-points): 9 s on 4 vCPUs (AMD EPYC).", "Together these used 1.7 vCPU-minutes."]}}